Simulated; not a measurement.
{"formula": "Ag2Mn2Fe(PO4)3", "space_group": "C2", "property": "effective masses", "method": {"name": "r²SCAN+U without spin–orbit coupling or phonons, as the bare bands' conductivity masses, averaged over each edge's carriers at 300 K", "program": "The DFT code and BoltzTraP2 26.3.1"}, "notes": ["A carrier's mass is the harmonic mean over directions.", "The distance to the next band is the least at one k-point, among the states within 0.1 eV of the edge.", "A density-of-states mass is that of one band with both spins which would hold as many carriers.", "The moments are held in their order, which a real crystal may have lost at 300 K. Another order, even of nearly the same energy, can halve or double a heavy mass.", "Values are capped at 50 mₑ. A heavier mass is only rough, and the interpolation's noise can make it far too light.", "These masses can depend strongly on the U, and with the same U two codes differed by a quarter in one of our tests. Real carriers in such a crystal may hop as small polarons, which are left out.", "Coordinates of k are in the reciprocal axes of the conventional cell.", "The remaining notes are on the crystal's structure and ground state.", "In our tests on oxides, the gap in r²SCAN with a U missed measured ones by 0.5 eV on average, and was about as often too wide as too narrow.", "r²SCAN+U can choose the wrong magnetic order, or give one to a crystal that really has none."], "caution": "Some of these results are doubtful; see the notes after them.", "structure": {"cell": {"a": 12.152, "b": 12.735, "c": 6.523, "beta": 114.39}, "sites": [["Ag", "2a", 0, 0, 0], ["Ag", "2b", 0, 0.0187, 0.5], ["Ag", "4c", -0.0011, 0.5054, 0.7532], ["Mn", "2a", 0, 0.2718, 0], ["Mn", "2b", 0, 0.7355, 0.5], ["Mn", "4c", 0.2196, 0.1583, 0.888], ["Fe", "4c", 0.2226, 0.846, 0.3822], ["P", "2a", 0, 0.7224, 0], ["P", "2b", 0, 0.2928, 0.5], ["P", "4c", 0.2348, 0.8924, 0.8736], ["P", "4c", 0.237, 0.1133, 0.3803], ["O", "4c", 0.0395, 0.225, 0.713], ["O", "4c", 0.0494, 0.7937, 0.215], ["O", "4c", 0.0957, 0.6512, 0.9798], ["O", "4c", 0.1028, 0.3668, 0.5055], ["O", "4c", 0.1303, 0.6082, 0.581], ["O", "4c", 0.1313, 0.4021, 0.078], ["O", "4c", 0.1555, 0.1597, 0.1476], ["O", "4c", 0.1699, 0.832, 0.646], ["O", "4c", 0.1686, -0.0016, 0.8463], ["O", "4c", 0.187, 0.0005, 0.3851], ["O", "4c", 0.222, 0.8316, 0.0673], ["O", "4c", 0.2256, 0.1835, 0.5641]], "relaxed_in": "r²SCAN+U (U = 1.7 eV on Mn and 2.5 eV on Fe)", "starting_structure": "a calculated one from the Materials Project"}, "values": {"electron_mass_mₑ": 26, "electron_masses_by_direction_mₑ": {"along c": 16, "along b": 29, "normal to the bc plane": "over 50"}, "electron_density_of_states_mass_mₑ": 8.0, "effective_density_of_conduction_states_at_300_K_per_cm3": 5.6e+20, "conduction_bottom_at": "zone-boundary point k = (1, 0, −0.5)", "distance_to_the_next_conduction_band_of_its_spin_eV": 0.0, "distance_to_the_conduction_bottom_of_the_other_spin_eV": 1.4, "hole_mass_mₑ": 7.6, "hole_masses_by_direction_mₑ": {"at 13° from [10−1]": 3.6, "at 23° from [101]": 11, "along b": 37}, "hole_density_of_states_mass_mₑ": 5.6, "effective_density_of_valence_states_at_300_K_per_cm3": 3.3e+20, "valence_top_at": "near k = (0.44, 0.03, −0.58)", "distance_to_the_next_valence_band_of_its_spin_eV": 0.0, "distance_to_the_valence_top_of_the_other_spin_eV": 0.31}, "ground_state": {"method": "r²SCAN+U", "program": "dft", "energy_above_hull_meV_per_atom": 0, "magnetic_order": "ferrimagnetic"}, "notes_on_the_results": {"notes": ["Electrons, whose edge lies at the zone-boundary point k = (1, 0, −0.5): 15.8 mₑ along c, 29.0 along b and 54 normal to the bc plane, with a harmonic mean of 25.8. Their density-of-states mass, that of one band with both spins which would hold as many carriers as all their valleys do, is 7.97 mₑ. At the edge's own wavevector, the next band of its spin lies 0.08 eV higher. Among the states within 0.1 eV of the edge, that vertical distance falls to zero. The other spin's edge lies about 1.40 eV higher.", "The gap of these bands, 0.96 eV, is well under HSE06's, 1.87, but HSE06 can overstate the gaps of such compounds, so either may be the nearer."], "on_the_method": {"known_error": "We have no test on magnets or on bands as narrow as its electrons' and holes', whose masses depend strongly on the functional and the U, and whose real carriers often hop as small polarons."}}, "run_times": {"this_property": ["r²SCAN+U single point with band energies, 9 runs (40 atoms, 90 k-points, spin-polarised): from 37 s (bands at 1 k-point) to 8.1 min (bands at 160 k-points) on 16 vCPUs, summing to 30 min.", "BoltzTraP2, band interpolation and Boltzmann transport (40 atoms, 14 bands, 300 irreducible k-points): 6 s on 4 vCPUs (AMD EPYC).", "Together these used 8.0 vCPU-hours."]}}